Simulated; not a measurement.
{"material": "amorphous Hf₀.₇P₀.₃O₂.₁₅ on GaN", "family": "amorphous insulators on GaN and silicon carbide", "design": {"channel": "GaN", "host": "Hf", "guest": "P", "share": 0.3, "nitrogen": 0}, "what": "one periodic stack of amorphous Hf₀.₇P₀.₃O₂.₁₅ and GaN(0001), with two interfaces", "formula": "Ga120Hf24H18N120O82P10", "method": "Quenched from the melt with the learned potential PET-MAD, and partly relaxed in r²SCAN with the channel's inner planes held. The barriers use this stack's line-up, HSE06 edges for the channel, and dielectric-dependent PBE0 edges for the vibrating glass. The channel is two mirrored halves, whose backs are capped with hydrogen and face each other across a gap.", "check_against_measurements": {"summary": "Barriers for holes were compared with 18 photoemission values from three groups, mostly of simple oxides on GaN. A change of insulator within one group's values was 0.63 eV off, against 1.03 eV for predicting no change, but among the metal oxides alone it was hardly better than predicting no change. Barriers for electrons failed the same check (1.6 eV off, no better than no change), and oxynitrides, the interface's own dipole and the other properties are unchecked.", "properties": {"barrier for holes": {"bar": "missed, with an error in a change of 0.63 eV, where 0.5 was allowed and predicting no change gives 1.03", "least_change_taken_as_resolved": "0.65 eV"}}, "failed": {"barrier for electrons": "an error in a change of 1.63 eV, against a bar of 0.50 and 1.60 for predicting no change"}}, "known_limit": "Against 12 measured cases on GaN and SiC, ten of this method's conduction edges were within about 0.8 eV, as often high as low. MgO's was about 3 eV too low, and that of an oxide of Al and Ti 1.5 eV too high. So a change in the barrier for electrons between insulators was no better than predicting none.", "caveats": ["By our own rule, a cell is partly crystallised if its cations' strongest Bragg peak is over half a perfect crystal's. Glassy ones have 0.15 to 0.4 of it, and some lie between.", "The hybrid's gaps of these glasses can miss those of real films by about 2 eV either way. Silica's is 9.9 eV against a measured 8.9 (Afanas'ev and Stesmans, 2000), and MgO's barriers on GaN are 2.3 eV for holes and 0.1 for electrons, against a measured 1.2 and 2.8 (Supardan and colleagues, 2019)."], "against_photoemission": "This very pair wasn't compared. In the check's HfO₂ on GaN, the barrier for holes is 0.31 eV above the median of 2 series of measurements (whose values span 1.3 eV). This design may miss by another amount.", "quench_ps": 13.8, "partly_crystallised": false, "strongest_bragg_peak_of_the_cations": 0.277, "barriers_ev": {"electrons": 2.155, "holes": 1.908}, "r2scan_gap_at_one_k_point_ev": 2.385, "largest_force_left_ev_angstrom": 0.104, "structure_from_learned_potential": {"lattice_angstrom": [[9.567, 5.524, 0.0], [-9.567, 5.524, 0.0], [0.0, 0.0, 45.847]], "sites_fractional": [["Ga", 0.0063, 0.4999, 0.6101], ["Ga", 0.1703, 0.8385, 0.6129], ["Ga", 0.003, 0.0017, 0.6117], ["Ga", 0.1711, 0.3369, 0.6106], ["Ga", 0.3422, 0.6725, 0.6135], ["Ga", 0.3408, 0.1722, 0.613], ["Ga", 0.5042, 0.5055, 0.6141], ["Ga", 0.6713, 0.8396, 0.6116], ["Ga", 0.5065, 0.0045, 0.6099], ["Ga", 0.67, 0.3388, 0.6113], ["Ga", 0.8403, 0.6727, 0.6127], ["Ga", 0.834, 0.1679, 0.608], ["N", 0.172, 0.67, 0.5996], ["N", 0.3387, 0.0031, 0.5981], ["N", 0.1721, 0.1699, 0.5989], ["N", 0.337, 0.5038, 0.5981], ["N", 0.5049, 0.838, 0.5972], ["N", 0.5034, 0.3403, 0.5983], ["N", 0.6723, 0.6723, 0.5993], ["N", 0.8378, 0.0024, 0.5967], ["N", 0.6678, 0.1718, 0.5964], ["N", 0.8421, 0.506, 0.5977], ["N", 0.0055, 0.8363, 0.5973], ["N", 0.0029, 0.3342, 0.597], ["Ga", 0.1682, 0.668, 0.556], ["Ga", 0.3338, 0.0004, 0.5555], ["Ga", 0.1675, 0.1667, 0.5558], ["Ga", 0.3347, 0.5011, 0.5558], ["Ga", 0.5005, 0.8335, 0.5551], ["Ga", 0.5, 0.3345, 0.5559], ["Ga", 0.6673, 0.6671, 0.5562], ["Ga", 0.8338, 0.9992, 0.5548], ["Ga", 0.666, 0.1674, 0.5545], ["Ga", 0.8345, 0.5012, 0.5553], ["Ga", 0.0006, 0.8332, 0.5554], ["Ga", 0.0007, 0.3337, 0.5545], ["N", 0.0, 0.5, 0.5414], ["N", 0.1667, 0.8333, 0.5414], ["N", 0.0, 0.0, 0.5414], ["N", 0.1667, 0.3333, 0.5414], ["N", 0.3333, 0.6667, 0.5414], ["N", 0.3333, 0.1667, 0.5414], ["N", 0.5, 0.5, 0.5414], ["N", 0.6667, 0.8333, 0.5414], ["N", 0.5, 0.0, 0.5414], ["N", 0.6667, 0.3333, 0.5414], ["N", 0.8333, 0.6667, 0.5414], ["N", 0.8333, 0.1667, 0.5414], ["Ga", 0.0, 0.5, 0.4987], ["Ga", 0.1667, 0.8333, 0.4987], ["Ga", 0.0, 0.0, 0.4987], ["Ga", 0.1667, 0.3333, 0.4987], ["Ga", 0.3333, 0.6667, 0.4987], ["Ga", 0.3333, 0.1667, 0.4987], ["Ga", 0.5, 0.5, 0.4987], ["Ga", 0.6667, 0.8333, 0.4987], ["Ga", 0.5, 0.0, 0.4987], ["Ga", 0.6667, 0.3333, 0.4987], ["Ga", 0.8333, 0.6667, 0.4987], ["Ga", 0.8333, 0.1667, 0.4987], ["N", 0.1667, 0.6667, 0.4847], ["N", 0.3333, 1.0, 0.4847], ["N", 0.1667, 0.1667, 0.4847], ["N", 0.3333, 0.5, 0.4847], ["N", 0.5, 0.8333, 0.4847], ["N", 0.5, 0.3333, 0.4847], ["N", 0.6667, 0.6667, 0.4847], ["N", 0.8333, 1.0, 0.4847], ["N", 0.6667, 0.1667, 0.4847], ["N", 0.8333, 0.5, 0.4847], ["N", 0.0, 0.8333, 0.4847], ["N", 1.0, 0.3333, 0.4847], ["Ga", 0.1667, 0.6667, 0.442], ["Ga", 0.3333, 1.0, 0.442], ["Ga", 0.1667, 0.1667, 0.442], ["Ga", 0.3333, 0.5, 0.442], ["Ga", 0.5, 0.8333, 0.442], ["Ga", 0.5, 0.3333, 0.442], ["Ga", 0.6667, 0.6667, 0.442], ["Ga", 0.8333, 1.0, 0.442], ["Ga", 0.6667, 0.1667, 0.442], ["Ga", 0.8333, 0.5, 0.442], ["Ga", 0.0, 0.8333, 0.442], ["Ga", 1.0, 0.3333, 0.442], ["N", 0.0, 0.5, 0.4281], ["N", 0.1667, 0.8333, 0.4281], ["N", 0.0, 0.0, 0.4281], ["N", 0.1667, 0.3333, 0.4281], ["N", 0.3333, 0.6667, 0.4281], ["N", 0.3333, 0.1667, 0.4281], ["N", 0.5, 0.5, 0.4281], ["N", 0.6667, 0.8333, 0.4281], ["N", 0.5, 0.0, 0.4281], ["N", 0.6667, 0.3333, 0.4281], ["N", 0.8333, 0.6667, 0.4281], ["N", 0.8333, 0.1667, 0.4281], ["Ga", 0.0, 0.5, 0.3854], ["Ga", 0.1667, 0.8333, 0.3854], ["Ga", 0.0, 0.0, 0.3854], ["Ga", 0.1667, 0.3333, 0.3854], ["Ga", 0.3333, 0.6667, 0.3854], ["Ga", 0.3333, 0.1667, 0.3854], ["Ga", 0.5, 0.5, 0.3854], ["Ga", 0.6667, 0.8333, 0.3854], ["Ga", 0.5, 0.0, 0.3854], ["Ga", 0.6667, 0.3333, 0.3854], ["Ga", 0.8333, 0.6667, 0.3854], ["Ga", 0.8333, 0.1667, 0.3854], ["N", 0.1667, 0.6667, 0.3714], ["N", 0.3333, 1.0, 0.3714], ["N", 0.1667, 0.1667, 0.3714], ["N", 0.3333, 0.5, 0.3714], ["N", 0.5, 0.8333, 0.3714], ["N", 0.5, 0.3333, 0.3714], ["N", 0.6667, 0.6667, 0.3714], ["N", 0.8333, 1.0, 0.3714], ["N", 0.6667, 0.1667, 0.3714], ["N", 0.8333, 0.5, 0.3714], ["N", 0.0, 0.8333, 0.3714], ["N", 1.0, 0.3333, 0.3714], ["H", 0.3333, 1.0, 0.3492], ["H", 0.1667, 0.1667, 0.3492], ["H", 0.3333, 0.5, 0.3492], ["H", 0.5, 0.8333, 0.3492], ["H", 0.6667, 0.6667, 0.3492], ["H", 0.6667, 0.1667, 0.3492], ["H", 0.8333, 0.5, 0.3492], ["H", 0.0, 0.8333, 0.3492], ["H", 1.0, 0.3333, 0.3492], ["Ga", 0.9935, 0.494, 0.9971], ["Ga", 0.1711, 0.8373, 0.0002], ["Ga", 0.9954, 0.9918, 0.997], ["Ga", 0.1581, 0.3304, 0.0008], ["Ga", 0.3292, 0.6639, 0.0022], ["Ga", 0.3288, 0.1747, 0.0013], ["Ga", 0.4943, 0.4985, 0.0007], ["Ga", 0.6626, 0.831, 0.0014], ["Ga", 0.5025, 0.9984, 0.0044], ["Ga", 0.6527, 0.3198, 0.9984], ["Ga", 0.8241, 0.6569, 0.9982], ["Ga", 0.8315, 0.1625, 0.0], ["N", 0.1603, 0.6643, 0.0128], ["N", 0.3356, 0.0064, 0.0143], ["N", 0.1565, 0.1612, 0.0139], ["N", 0.3261, 0.4968, 0.0149], ["N", 0.4966, 0.8293, 0.0165], ["N", 0.4971, 0.3347, 0.0151], ["N", 0.6638, 0.6646, 0.0135], ["N", 0.8323, 0.9948, 0.0133], ["N", 0.668, 0.1642, 0.0152], ["N", 0.8239, 0.4903, 0.0117], ["N", 0.9954, 0.8242, 0.0126], ["N", 0.9948, 0.3322, 0.0146], ["Ga", 0.1649, 0.6657, 0.0561], ["Ga", 0.3334, 0.0011, 0.057], ["Ga", 0.1646, 0.1656, 0.0564], ["Ga", 0.3324, 0.4992, 0.057], ["Ga", 0.4999, 0.8325, 0.058], ["Ga", 0.5003, 0.3336, 0.0569], ["Ga", 0.6667, 0.6662, 0.0564], ["Ga", 0.8341, 0.9998, 0.0561], ["Ga", 0.6681, 0.1676, 0.0571], ["Ga", 0.8323, 0.4984, 0.0552], ["Ga", 0.9988, 0.832, 0.0557], ["Ga", 0.9994, 0.3337, 0.0565], ["N", 0.0, 0.5, 0.0706], ["N", 0.1667, 0.8333, 0.0706], ["N", 0.0, 0.0, 0.0706], ["N", 0.1667, 0.3333, 0.0706], ["N", 0.3333, 0.6667, 0.0706], ["N", 0.3333, 0.1667, 0.0706], ["N", 0.5, 0.5, 0.0706], ["N", 0.6667, 0.8333, 0.0706], ["N", 0.5, 0.0, 0.0706], ["N", 0.6667, 0.3333, 0.0706], ["N", 0.8333, 0.6667, 0.0706], ["N", 0.8333, 0.1667, 0.0706], ["Ga", 0.0, 0.5, 0.1133], ["Ga", 0.1667, 0.8333, 0.1133], ["Ga", 0.0, 0.0, 0.1133], ["Ga", 0.1667, 0.3333, 0.1133], ["Ga", 0.3333, 0.6667, 0.1133], ["Ga", 0.3333, 0.1667, 0.1133], ["Ga", 0.5, 0.5, 0.1133], ["Ga", 0.6667, 0.8333, 0.1133], ["Ga", 0.5, 0.0, 0.1133], ["Ga", 0.6667, 0.3333, 0.1133], ["Ga", 0.8333, 0.6667, 0.1133], ["Ga", 0.8333, 0.1667, 0.1133], ["N", 0.1667, 0.6667, 0.1273], ["N", 0.3333, 1.0, 0.1273], ["N", 0.1667, 0.1667, 0.1273], ["N", 0.3333, 0.5, 0.1273], ["N", 0.5, 0.8333, 0.1273], ["N", 0.5, 0.3333, 0.1273], ["N", 0.6667, 0.6667, 0.1273], ["N", 0.8333, 1.0, 0.1273], ["N", 0.6667, 0.1667, 0.1273], ["N", 0.8333, 0.5, 0.1273], ["N", 0.0, 0.8333, 0.1273], ["N", 1.0, 0.3333, 0.1273], ["Ga", 0.1667, 0.6667, 0.1699], ["Ga", 0.3333, 1.0, 0.1699], ["Ga", 0.1667, 0.1667, 0.1699], ["Ga", 0.3333, 0.5, 0.1699], ["Ga", 0.5, 0.8333, 0.1699], ["Ga", 0.5, 0.3333, 0.1699], ["Ga", 0.6667, 0.6667, 0.1699], ["Ga", 0.8333, 1.0, 0.1699], ["Ga", 0.6667, 0.1667, 0.1699], ["Ga", 0.8333, 0.5, 0.1699], ["Ga", 0.0, 0.8333, 0.1699], ["Ga", 1.0, 0.3333, 0.1699], ["N", 0.0, 0.5, 0.1839], ["N", 0.1667, 0.8333, 0.1839], ["N", 0.0, 0.0, 0.1839], ["N", 0.1667, 0.3333, 0.1839], ["N", 0.3333, 0.6667, 0.1839], ["N", 0.3333, 0.1667, 0.1839], ["N", 0.5, 0.5, 0.1839], ["N", 0.6667, 0.8333, 0.1839], ["N", 0.5, 0.0, 0.1839], ["N", 0.6667, 0.3333, 0.1839], ["N", 0.8333, 0.6667, 0.1839], ["N", 0.8333, 0.1667, 0.1839], ["Ga", 0.0, 0.5, 0.2266], ["Ga", 0.1667, 0.8333, 0.2266], ["Ga", 0.0, 0.0, 0.2266], ["Ga", 0.1667, 0.3333, 0.2266], ["Ga", 0.3333, 0.6667, 0.2266], ["Ga", 0.3333, 0.1667, 0.2266], ["Ga", 0.5, 0.5, 0.2266], ["Ga", 0.6667, 0.8333, 0.2266], ["Ga", 0.5, 0.0, 0.2266], ["Ga", 0.6667, 0.3333, 0.2266], ["Ga", 0.8333, 0.6667, 0.2266], ["Ga", 0.8333, 0.1667, 0.2266], ["N", 0.1667, 0.6667, 0.2406], ["N", 0.3333, 1.0, 0.2406], ["N", 0.1667, 0.1667, 0.2406], ["N", 0.3333, 0.5, 0.2406], ["N", 0.5, 0.8333, 0.2406], ["N", 0.5, 0.3333, 0.2406], ["N", 0.6667, 0.6667, 0.2406], ["N", 0.8333, 1.0, 0.2406], ["N", 0.6667, 0.1667, 0.2406], ["N", 0.8333, 0.5, 0.2406], ["N", 0.0, 0.8333, 0.2406], ["N", 1.0, 0.3333, 0.2406], ["H", 0.3333, 1.0, 0.2628], ["H", 0.1667, 0.1667, 0.2628], ["H", 0.3333, 0.5, 0.2628], ["H", 0.5, 0.8333, 0.2628], ["H", 0.6667, 0.6667, 0.2628], ["H", 0.6667, 0.1667, 0.2628], ["H", 0.8333, 0.5, 0.2628], ["H", 0.0, 0.8333, 0.2628], ["H", 1.0, 0.3333, 0.2628], ["O", 0.4274, 0.1753, 0.8569], ["Hf", 0.9666, 0.3101, 0.9363], ["O", 0.7334, 0.457, 0.9134], ["O", 0.1684, 0.6239, 0.7505], ["P", 0.7689, 0.6032, 0.9247], ["O", 0.9879, 0.4726, 0.9574], ["O", 0.9938, 0.9493, 0.9583], ["Hf", 0.9316, 0.7074, 0.7855], ["O", 0.8024, 0.7692, 0.7051], ["O", 0.8679, 0.6761, 0.6526], ["O", 0.3553, 0.5432, 0.9136], ["O", 0.672, 0.885, 0.6515], ["Hf", 0.3029, 0.9831, 0.8769], ["O", 0.4965, 0.9636, 0.9628], ["P", 0.1775, 0.0359, 0.8164], ["O", 0.8097, 0.2033, 0.75], ["O", 0.0107, 0.6777, 0.6949], ["Hf", 0.3155, 0.7024, 0.8926], ["O", 0.7919, 0.6469, 0.8198], ["O", 0.1559, 0.3467, 0.651], ["O", 0.1202, 0.3044, 0.904], ["O", 0.4467, 0.3499, 0.9043], ["Hf", 0.1299, 0.0339, 0.744], ["P", 0.6453, 0.5269, 0.8262], ["O", 0.211, 0.8027, 0.9031], ["O", 0.6479, 0.864, 0.7984], ["O", 0.2202, 0.0407, 0.9101], ["Hf", 0.8947, 0.125, 0.7219], ["O", 0.3685, 0.1637, 0.652], ["O", 0.2094, 0.5174, 0.6916], ["O", 0.408, 0.4779, 0.7616], ["Hf", 0.8133, 0.188, 0.86], ["O", 0.5585, 0.3895, 0.7406], ["O", 0.1474, 0.1542, 0.8229], ["O", 0.1862, 0.9615, 0.7038], ["O", 0.4848, 0.101, 0.7149], ["P", 0.415, 0.3791, 0.7379], ["O", 0.3236, 0.099, 0.8028], ["O", 0.0085, 0.0298, 0.7114], ["O", 0.7623, 0.929, 0.7402], ["O", 0.0098, 0.4633, 0.6552], ["Hf", 0.1844, 0.613, 0.7918], ["O", 0.5709, 0.233, 0.9637], ["O", 0.4838, 0.8334, 0.9182], ["O", 0.5219, 0.939, 0.7509], ["O", 0.8387, 0.1561, 0.8114], ["O", 0.3912, 0.4235, 0.7084], ["Hf", 0.6799, 0.0546, 0.7804], ["Hf", 0.4874, 0.5402, 0.8855], ["O", 0.8014, 0.1496, 0.6476], ["Hf", 0.3518, 0.0139, 0.6751], ["O", 0.6059, 0.3998, 0.8074], ["Hf", 0.4072, 0.0838, 0.9453], ["Hf", 0.718, 0.3523, 0.748], ["O", 0.3751, 0.8567, 0.8599], ["O", 0.7752, 0.6108, 0.9582], ["O", 0.4711, 0.6934, 0.8659], ["O", 0.5446, 0.5819, 0.8187], ["P", 0.0946, 0.4034, 0.6735], ["O", 0.9143, 0.7114, 0.913], ["Hf", 0.5263, 0.6645, 0.7821], ["Hf", 0.854, 0.4995, 0.6733], ["O", 0.992, 0.2888, 0.6939], ["Hf", 0.9902, 0.8582, 0.6804], ["O", 0.4555, 0.4768, 0.9624], ["Hf", 0.0345, 0.2217, 0.8011], ["Hf", 0.1471, 0.7553, 0.7257], ["O", 0.031, 0.281, 0.8523], ["Hf", 0.079, 0.8772, 0.932], ["P", 0.683, 0.0216, 0.6627], ["O", 0.661, 0.6374, 0.9115], ["O", 0.7012, 0.3683, 0.6495], ["O", 0.7012, 0.6973, 0.757], ["O", 0.7138, 0.04, 0.695], ["O", 0.5047, 0.5302, 0.6531], ["O", 0.4883, 0.1062, 0.9052], ["O", 0.0265, 0.1431, 0.761], ["O", 0.2962, 0.9435, 0.7518], ["O", 0.3525, 0.8488, 0.7087], ["Hf", 0.5395, 0.8567, 0.8378], ["O", 0.1427, 0.3257, 0.9602], ["O", 0.356, 0.7002, 0.9622], ["P", 0.1539, 0.3765, 0.8736], ["O", 0.6196, 0.4853, 0.8586], ["O", 0.8452, 0.2594, 0.8995], ["O", 0.1856, 0.8683, 0.6527], ["O", 0.8532, 0.5235, 0.7677], ["O", 0.8401, 0.1615, 0.9607], ["O", 0.5459, 0.0209, 0.8161], ["O", 0.3017, 0.226, 0.744], ["P", 0.7105, 0.7796, 0.7284], ["O", 0.0193, 0.8105, 0.7471], ["O", 0.6892, 0.2687, 0.851], ["O", 0.1626, 0.9515, 0.8438], ["O", 0.79, 0.3939, 0.7087], ["O", 0.6234, 0.8273, 0.9614], ["O", 0.7006, 0.9861, 0.8613], ["O", 0.0706, 0.9458, 0.7923], ["O", 0.2927, 0.4003, 0.8619], ["O", 0.0755, 0.6946, 0.8063], ["O", 0.3756, 0.6914, 0.652], ["Hf", 0.5888, 0.3, 0.8875], ["O", 0.1537, 0.5172, 0.8757], ["P", 0.492, 0.826, 0.951], ["P", 0.4233, 0.9669, 0.733], ["Hf", 0.5245, 0.1906, 0.8181], ["O", 0.3077, 0.1842, 0.9603], ["O", 0.3849, 0.7022, 0.8019], ["O", 0.2194, 0.8899, 0.9609], ["O", 0.9867, 0.9758, 0.6505], ["Hf", 0.3119, 0.3539, 0.9372], ["O", 0.5377, 0.0147, 0.6541], ["Hf", 0.4257, 0.5966, 0.6817], ["O", 0.1186, 0.418, 0.7975], ["O", 0.5599, 0.7179, 0.7164], ["O", 0.6094, 0.197, 0.7777]]}, "structure_after_r2scan": {"lattice_angstrom": [[9.567, 5.524, 0.0], [-9.567, 5.524, 0.0], [0.0, 0.0, 45.847]], "sites_fractional": [["Ga", 0.0055, 0.4996, 0.6102], ["Ga", 0.17, 0.8381, 0.613], ["Ga", 0.0025, 0.001, 0.6117], ["Ga", 0.1701, 0.3362, 0.6107], ["Ga", 0.3411, 0.6717, 0.6136], ["Ga", 0.3402, 0.1723, 0.6128], ["Ga", 0.5032, 0.505, 0.6141], ["Ga", 0.6705, 0.8393, 0.6116], ["Ga", 0.5056, 0.004, 0.61], ["Ga", 0.6691, 0.338, 0.6114], ["Ga", 0.8393, 0.6723, 0.6126], ["Ga", 0.8332, 0.1673, 0.6082], ["N", 0.1712, 0.6694, 0.5996], ["N", 0.3383, 0.0031, 0.5981], ["N", 0.1712, 0.1695, 0.5989], ["N", 0.3361, 0.5031, 0.5982], ["N", 0.5041, 0.8376, 0.5973], ["N", 0.5035, 0.3403, 0.5982], ["N", 0.6713, 0.672, 0.5993], ["N", 0.8373, 0.002, 0.5968], ["N", 0.6673, 0.1711, 0.5965], ["N", 0.8415, 0.5056, 0.5979], ["N", 0.0051, 0.8359, 0.5975], ["N", 0.002, 0.3337, 0.5972], ["Ga", 0.168, 0.6679, 0.5561], ["Ga", 0.3338, 0.0004, 0.5555], ["Ga", 0.1674, 0.1667, 0.5558], ["Ga", 0.3346, 0.501, 0.5558], ["Ga", 0.5004, 0.8336, 0.5552], ["Ga", 0.5001, 0.3346, 0.5559], ["Ga", 0.6671, 0.6671, 0.5561], ["Ga", 0.8338, 0.9992, 0.5548], ["Ga", 0.6659, 0.1673, 0.5545], ["Ga", 0.8344, 0.5012, 0.5554], ["Ga", 0.0006, 0.8332, 0.5555], ["Ga", 0.0006, 0.3336, 0.5546], ["N", 0.0, 0.5, 0.5414], ["N", 0.1667, 0.8333, 0.5414], ["N", 0.0, 0.0, 0.5414], ["N", 0.1667, 0.3333, 0.5414], ["N", 0.3333, 0.6667, 0.5414], ["N", 0.3333, 0.1667, 0.5414], ["N", 0.5, 0.5, 0.5414], ["N", 0.6667, 0.8333, 0.5414], ["N", 0.5, 0.0, 0.5414], ["N", 0.6667, 0.3333, 0.5414], ["N", 0.8333, 0.6667, 0.5414], ["N", 0.8333, 0.1667, 0.5414], ["Ga", 0.0, 0.5, 0.4987], ["Ga", 0.1667, 0.8333, 0.4987], ["Ga", 0.0, 0.0, 0.4987], ["Ga", 0.1667, 0.3333, 0.4987], ["Ga", 0.3333, 0.6667, 0.4987], ["Ga", 0.3333, 0.1667, 0.4987], ["Ga", 0.5, 0.5, 0.4987], ["Ga", 0.6667, 0.8333, 0.4987], ["Ga", 0.5, 0.0, 0.4987], ["Ga", 0.6667, 0.3333, 0.4987], ["Ga", 0.8333, 0.6667, 0.4987], ["Ga", 0.8333, 0.1667, 0.4987], ["N", 0.1667, 0.6667, 0.4847], ["N", 0.3333, 1.0, 0.4847], ["N", 0.1667, 0.1667, 0.4847], ["N", 0.3333, 0.5, 0.4847], ["N", 0.5, 0.8333, 0.4847], ["N", 0.5, 0.3333, 0.4847], ["N", 0.6667, 0.6667, 0.4847], ["N", 0.8333, 1.0, 0.4847], ["N", 0.6667, 0.1667, 0.4847], ["N", 0.8333, 0.5, 0.4847], ["N", 0.0, 0.8333, 0.4847], ["N", 1.0, 0.3333, 0.4847], ["Ga", 0.1667, 0.6667, 0.442], ["Ga", 0.3333, 1.0, 0.442], ["Ga", 0.1667, 0.1667, 0.442], ["Ga", 0.3333, 0.5, 0.442], ["Ga", 0.5, 0.8333, 0.442], ["Ga", 0.5, 0.3333, 0.442], ["Ga", 0.6667, 0.6667, 0.442], ["Ga", 0.8333, 1.0, 0.442], ["Ga", 0.6667, 0.1667, 0.442], ["Ga", 0.8333, 0.5, 0.442], ["Ga", 0.0, 0.8333, 0.442], ["Ga", 1.0, 0.3333, 0.442], ["N", 0.0, 0.5, 0.4281], ["N", 0.1667, 0.8333, 0.4281], ["N", 0.0, 0.0, 0.4281], ["N", 0.1667, 0.3333, 0.4281], ["N", 0.3333, 0.6667, 0.4281], ["N", 0.3333, 0.1667, 0.4281], ["N", 0.5, 0.5, 0.4281], ["N", 0.6667, 0.8333, 0.4281], ["N", 0.5, 0.0, 0.4281], ["N", 0.6667, 0.3333, 0.4281], ["N", 0.8333, 0.6667, 0.4281], ["N", 0.8333, 0.1667, 0.4281], ["Ga", 0.0, 0.5, 0.3854], ["Ga", 0.1667, 0.8333, 0.3854], ["Ga", 0.0, 0.0, 0.3854], ["Ga", 0.1667, 0.3333, 0.3854], ["Ga", 0.3333, 0.6667, 0.3854], ["Ga", 0.3333, 0.1667, 0.3854], ["Ga", 0.5, 0.5, 0.3854], ["Ga", 0.6667, 0.8333, 0.3854], ["Ga", 0.5, 0.0, 0.3854], ["Ga", 0.6667, 0.3333, 0.3854], ["Ga", 0.8333, 0.6667, 0.3854], ["Ga", 0.8333, 0.1667, 0.3854], ["N", 0.1667, 0.6667, 0.3714], ["N", 0.3333, 1.0, 0.3714], ["N", 0.1667, 0.1667, 0.3714], ["N", 0.3333, 0.5, 0.3714], ["N", 0.5, 0.8333, 0.3714], ["N", 0.5, 0.3333, 0.3714], ["N", 0.6667, 0.6667, 0.3714], ["N", 0.8333, 1.0, 0.3714], ["N", 0.6667, 0.1667, 0.3714], ["N", 0.8333, 0.5, 0.3714], ["N", 0.0, 0.8333, 0.3714], ["N", 1.0, 0.3333, 0.3714], ["H", 0.3333, 1.0, 0.3492], ["H", 0.1667, 0.1667, 0.3492], ["H", 0.3333, 0.5, 0.3492], ["H", 0.5, 0.8333, 0.3492], ["H", 0.6667, 0.6667, 0.3492], ["H", 0.6667, 0.1667, 0.3492], ["H", 0.8333, 0.5, 0.3492], ["H", 0.0, 0.8333, 0.3492], ["H", 1.0, 0.3333, 0.3492], ["Ga", 0.9936, 0.4939, 0.9974], ["Ga", 0.1704, 0.8368, 0.0003], ["Ga", 0.9957, 0.9918, 0.9971], ["Ga", 0.1584, 0.3303, 0.0006], ["Ga", 0.3291, 0.6636, 0.0024], ["Ga", 0.3285, 0.1742, 0.0013], ["Ga", 0.4944, 0.498, 0.0007], ["Ga", 0.6631, 0.831, 0.0015], ["Ga", 0.5024, 0.9978, 0.0047], ["Ga", 0.6527, 0.3195, 0.9984], ["Ga", 0.8245, 0.6571, 0.9983], ["Ga", 0.832, 0.1628, 0.0], ["N", 0.1607, 0.6643, 0.0129], ["N", 0.3357, 0.006, 0.0143], ["N", 0.1567, 0.1613, 0.0139], ["N", 0.3263, 0.4966, 0.0148], ["N", 0.4968, 0.8289, 0.0165], ["N", 0.4972, 0.3342, 0.0151], ["N", 0.664, 0.6645, 0.0134], ["N", 0.8327, 0.9951, 0.0133], ["N", 0.6681, 0.1639, 0.0151], ["N", 0.8242, 0.4905, 0.0117], ["N", 0.9953, 0.8241, 0.0127], ["N", 0.9954, 0.3322, 0.0145], ["Ga", 0.1648, 0.6657, 0.0561], ["Ga", 0.3334, 0.0013, 0.057], ["Ga", 0.1645, 0.1657, 0.0564], ["Ga", 0.3323, 0.4991, 0.0569], ["Ga", 0.4999, 0.8324, 0.0581], ["Ga", 0.5003, 0.3336, 0.0569], ["Ga", 0.6667, 0.6662, 0.0563], ["Ga", 0.8342, 1.0, 0.0561], ["Ga", 0.6682, 0.1677, 0.0571], ["Ga", 0.8321, 0.4984, 0.0552], ["Ga", 0.9987, 0.832, 0.0557], ["Ga", 0.9996, 0.3337, 0.0565], ["N", 0.0, 0.5, 0.0706], ["N", 0.1667, 0.8333, 0.0706], ["N", 0.0, 0.0, 0.0706], ["N", 0.1667, 0.3333, 0.0706], ["N", 0.3333, 0.6667, 0.0706], ["N", 0.3333, 0.1667, 0.0706], ["N", 0.5, 0.5, 0.0706], ["N", 0.6667, 0.8333, 0.0706], ["N", 0.5, 0.0, 0.0706], ["N", 0.6667, 0.3333, 0.0706], ["N", 0.8333, 0.6667, 0.0706], ["N", 0.8333, 0.1667, 0.0706], ["Ga", 0.0, 0.5, 0.1133], ["Ga", 0.1667, 0.8333, 0.1133], ["Ga", 0.0, 0.0, 0.1133], ["Ga", 0.1667, 0.3333, 0.1133], ["Ga", 0.3333, 0.6667, 0.1133], ["Ga", 0.3333, 0.1667, 0.1133], ["Ga", 0.5, 0.5, 0.1133], ["Ga", 0.6667, 0.8333, 0.1133], ["Ga", 0.5, 0.0, 0.1133], ["Ga", 0.6667, 0.3333, 0.1133], ["Ga", 0.8333, 0.6667, 0.1133], ["Ga", 0.8333, 0.1667, 0.1133], ["N", 0.1667, 0.6667, 0.1273], ["N", 0.3333, 1.0, 0.1273], ["N", 0.1667, 0.1667, 0.1273], ["N", 0.3333, 0.5, 0.1273], ["N", 0.5, 0.8333, 0.1273], ["N", 0.5, 0.3333, 0.1273], ["N", 0.6667, 0.6667, 0.1273], ["N", 0.8333, 1.0, 0.1273], ["N", 0.6667, 0.1667, 0.1273], ["N", 0.8333, 0.5, 0.1273], ["N", 0.0, 0.8333, 0.1273], ["N", 1.0, 0.3333, 0.1273], ["Ga", 0.1667, 0.6667, 0.1699], ["Ga", 0.3333, 1.0, 0.1699], ["Ga", 0.1667, 0.1667, 0.1699], ["Ga", 0.3333, 0.5, 0.1699], ["Ga", 0.5, 0.8333, 0.1699], ["Ga", 0.5, 0.3333, 0.1699], ["Ga", 0.6667, 0.6667, 0.1699], ["Ga", 0.8333, 1.0, 0.1699], ["Ga", 0.6667, 0.1667, 0.1699], ["Ga", 0.8333, 0.5, 0.1699], ["Ga", 0.0, 0.8333, 0.1699], ["Ga", 1.0, 0.3333, 0.1699], ["N", 0.0, 0.5, 0.1839], ["N", 0.1667, 0.8333, 0.1839], ["N", 0.0, 0.0, 0.1839], ["N", 0.1667, 0.3333, 0.1839], ["N", 0.3333, 0.6667, 0.1839], ["N", 0.3333, 0.1667, 0.1839], ["N", 0.5, 0.5, 0.1839], ["N", 0.6667, 0.8333, 0.1839], ["N", 0.5, 0.0, 0.1839], ["N", 0.6667, 0.3333, 0.1839], ["N", 0.8333, 0.6667, 0.1839], ["N", 0.8333, 0.1667, 0.1839], ["Ga", 0.0, 0.5, 0.2266], ["Ga", 0.1667, 0.8333, 0.2266], ["Ga", 0.0, 0.0, 0.2266], ["Ga", 0.1667, 0.3333, 0.2266], ["Ga", 0.3333, 0.6667, 0.2266], ["Ga", 0.3333, 0.1667, 0.2266], ["Ga", 0.5, 0.5, 0.2266], ["Ga", 0.6667, 0.8333, 0.2266], ["Ga", 0.5, 0.0, 0.2266], ["Ga", 0.6667, 0.3333, 0.2266], ["Ga", 0.8333, 0.6667, 0.2266], ["Ga", 0.8333, 0.1667, 0.2266], ["N", 0.1667, 0.6667, 0.2406], ["N", 0.3333, 1.0, 0.2406], ["N", 0.1667, 0.1667, 0.2406], ["N", 0.3333, 0.5, 0.2406], ["N", 0.5, 0.8333, 0.2406], ["N", 0.5, 0.3333, 0.2406], ["N", 0.6667, 0.6667, 0.2406], ["N", 0.8333, 1.0, 0.2406], ["N", 0.6667, 0.1667, 0.2406], ["N", 0.8333, 0.5, 0.2406], ["N", 0.0, 0.8333, 0.2406], ["N", 1.0, 0.3333, 0.2406], ["H", 0.3333, 1.0, 0.2628], ["H", 0.1667, 0.1667, 0.2628], ["H", 0.3333, 0.5, 0.2628], ["H", 0.5, 0.8333, 0.2628], ["H", 0.6667, 0.6667, 0.2628], ["H", 0.6667, 0.1667, 0.2628], ["H", 0.8333, 0.5, 0.2628], ["H", 0.0, 0.8333, 0.2628], ["H", 1.0, 0.3333, 0.2628], ["O", 0.4298, 0.1755, 0.8573], ["Hf", 0.967, 0.3109, 0.9361], ["O", 0.7349, 0.4568, 0.9142], ["O", 0.1704, 0.628, 0.7502], ["P", 0.7694, 0.6037, 0.9248], ["O", 0.9888, 0.4725, 0.9576], ["O", 0.9946, 0.9493, 0.9584], ["Hf", 0.9375, 0.7077, 0.7862], ["O", 0.7968, 0.7685, 0.7052], ["O", 0.8631, 0.675, 0.6526], ["O", 0.3573, 0.5405, 0.9135], ["O", 0.6685, 0.8829, 0.6516], ["Hf", 0.3045, 0.9847, 0.8772], ["O", 0.4945, 0.9611, 0.9631], ["P", 0.179, 0.0364, 0.8166], ["O", 0.8095, 0.2021, 0.7502], ["O", 0.0062, 0.6767, 0.6949], ["Hf", 0.3157, 0.702, 0.8926], ["O", 0.7971, 0.6472, 0.8203], ["O", 0.1537, 0.3448, 0.6511], ["O", 0.1192, 0.3022, 0.9038], ["O", 0.4486, 0.3484, 0.9042], ["Hf", 0.1275, 0.0317, 0.744], ["P", 0.6514, 0.5267, 0.8269], ["O", 0.2126, 0.8033, 0.9037], ["O", 0.6452, 0.8601, 0.7989], ["O", 0.221, 0.0409, 0.9104], ["Hf", 0.8915, 0.1223, 0.7217], ["O", 0.3654, 0.1641, 0.6518], ["O", 0.2062, 0.5128, 0.692], ["O", 0.4055, 0.4721, 0.763], ["Hf", 0.8141, 0.1862, 0.86], ["O", 0.5572, 0.3847, 0.7422], ["O", 0.1484, 0.1549, 0.8225], ["O", 0.1816, 0.9604, 0.7035], ["O", 0.483, 0.1026, 0.7149], ["P", 0.4151, 0.3766, 0.7389], ["O", 0.3249, 0.098, 0.8032], ["O", 0.0032, 0.0257, 0.7115], ["O", 0.7562, 0.9274, 0.7405], ["O", 0.0076, 0.462, 0.6558], ["Hf", 0.1835, 0.6098, 0.7912], ["O", 0.5711, 0.2316, 0.9637], ["O", 0.4844, 0.8324, 0.9183], ["O", 0.5173, 0.9397, 0.7511], ["O", 0.8367, 0.1509, 0.8116], ["O", 0.3959, 0.4251, 0.7094], ["Hf", 0.6776, 0.0509, 0.7803], ["Hf", 0.4877, 0.5379, 0.885], ["O", 0.7999, 0.1472, 0.6477], ["Hf", 0.3496, 0.0157, 0.675], ["O", 0.6107, 0.3994, 0.8082], ["Hf", 0.4082, 0.0818, 0.9455], ["Hf", 0.7207, 0.352, 0.7486], ["O", 0.3761, 0.8573, 0.8606], ["O", 0.7777, 0.6136, 0.9583], ["O", 0.4704, 0.692, 0.866], ["O", 0.5492, 0.5809, 0.82], ["P", 0.0914, 0.4005, 0.6735], ["O", 0.9136, 0.7124, 0.9127], ["Hf", 0.5243, 0.6593, 0.7834], ["Hf", 0.8498, 0.4979, 0.6734], ["O", 0.9886, 0.2857, 0.6938], ["Hf", 0.9847, 0.8566, 0.6805], ["O", 0.4562, 0.4734, 0.9624], ["Hf", 0.0319, 0.2184, 0.8009], ["Hf", 0.1455, 0.7555, 0.7251], ["O", 0.0314, 0.2798, 0.8523], ["Hf", 0.079, 0.8769, 0.9319], ["P", 0.68, 0.0199, 0.6626], ["O", 0.6597, 0.6352, 0.9118], ["O", 0.7004, 0.3638, 0.6496], ["O", 0.6919, 0.6938, 0.7563], ["O", 0.7094, 0.0377, 0.695], ["O", 0.502, 0.5273, 0.6533], ["O", 0.4888, 0.105, 0.9055], ["O", 0.0223, 0.138, 0.761], ["O", 0.293, 0.9455, 0.7513], ["O", 0.3508, 0.8502, 0.7085], ["Hf", 0.5398, 0.8567, 0.8384], ["O", 0.1439, 0.3254, 0.9601], ["O", 0.3569, 0.6981, 0.9623], ["P", 0.1543, 0.375, 0.8735], ["O", 0.6275, 0.4856, 0.8594], ["O", 0.8426, 0.2592, 0.8994], ["O", 0.1874, 0.8669, 0.6526], ["O", 0.856, 0.5229, 0.7685], ["O", 0.8409, 0.1639, 0.9606], ["O", 0.5436, 0.0177, 0.8161], ["O", 0.299, 0.2236, 0.7442], ["P", 0.7032, 0.7785, 0.7281], ["O", 0.0182, 0.8086, 0.7473], ["O", 0.6896, 0.2654, 0.8512], ["O", 0.1636, 0.9536, 0.8444], ["O", 0.7889, 0.3952, 0.7091], ["O", 0.6243, 0.8279, 0.9616], ["O", 0.6999, 0.9849, 0.8619], ["O", 0.0715, 0.9436, 0.7929], ["O", 0.2927, 0.3982, 0.8617], ["O", 0.0799, 0.6937, 0.8071], ["O", 0.3701, 0.6872, 0.6522], ["Hf", 0.5934, 0.299, 0.888], ["O", 0.1546, 0.5159, 0.8759], ["P", 0.4922, 0.8247, 0.9511], ["P", 0.4205, 0.9682, 0.7328], ["Hf", 0.526, 0.1895, 0.8184], ["O", 0.3082, 0.1818, 0.9606], ["O", 0.3818, 0.6948, 0.8025], ["O", 0.2171, 0.8874, 0.9611], ["O", 0.9871, 0.9767, 0.6506], ["Hf", 0.3134, 0.352, 0.937], ["O", 0.5356, 0.0142, 0.654], ["Hf", 0.4219, 0.5928, 0.6817], ["O", 0.109, 0.4133, 0.7963], ["O", 0.5547, 0.7201, 0.7154], ["O", 0.6124, 0.1968, 0.7783]]}, "definitions": "The barrier for holes is the channel's valence edge less the insulator's, and that for electrons is the insulator's conduction edge less the channel's. By our own rule, the glass's valence edge passes over one filled level for every 20 anions, which in oxides usually puts it 0.2 to 0.7 eV under the highest, and with nitrogen can put it further. Its conduction edge passes over up to as many empty levels that are spread over fewer than ten atoms.", "run_times": ["r²SCAN and HSE06 on the channel's crystal (4 atoms): 11 s on 16 vCPUs (Intel Xeon).", "melt, quench and vibrations of the glass with PET-MAD, 6 runs (104 atoms): 1,582 to 1,997 s each on 4 vCPUs (AMD EPYC).", "r²SCAN relaxation of the glass in the DFT code, 6 runs (104 atoms): 281 to 667 s each on 16 vCPUs (AMD EPYC, Intel Xeon).", "levels of the glass in the DFT code, once with HSE06 and twice with dielectric-dependent PBE0, 6 runs (104 atoms): 395 to 1,050 s each on 16 vCPUs (AMD EPYC, Intel Xeon).", "melt and quench of the insulator on the channel with PET-MAD, 10 runs (284 atoms): 604 to 2,083 s each on 16 vCPUs (AMD EPYC, Intel Xeon).", "r²SCAN relaxation of the stack in the DFT code, 10 runs (374 atoms): 382 to 933 s each on 16 vCPUs (AMD EPYC, Intel Xeon)."]}